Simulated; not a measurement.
{"formula": "SrMg2InSn", "space_group": "I4mm", "property": "Mössbauer parameters", "of": {"nucleus": "119Sn"}, "method": {"name": "r²SCAN", "program": "dft", "known_error": "In our tests its isomer shifts missed 27 measured ones by 0.12 mm/s on average, and its splittings were typically a quarter off, and too large for tin(II)."}, "notes": ["The parameters are for atoms at rest. Velocities are for the γ ray of 23.87 keV. The splitting has the sign of eQVzz, for the excited level's tabulated quadrupole moment Q of −132 mb (Stone, IAEA, INDC(NDS)-0833, 2021).", "The isomer shift is against CaSnO₃ or SnO₂, from the density at the nucleus by a straight line that is fitted to the measured shifts of 27 sites. How well it ranks similar crystals hasn't been tested.", "Spin–orbit coupling is left out, which can move the gradients at and beside In and Sn. In our tests it moved some heavy elements' by next to nothing, and Bi's in Bi₂Se₃ by over half."], "structure": {"cell": {"a": 4.709, "c": 12.603}, "sites": [["Sr", "2a", 0, 0, 0], ["Mg", "4b", 0, 0.5, 0.2474], ["In", "2a", 0, 0, 0.3843], ["Sn", "2a", 0, 0, 0.6094]], "relaxed_in": "r²SCAN", "starting_structure": "a calculated one from the Open Quantum Materials Database"}, "values": {"sites": {"Sn": {"isomer_shift_mm_per_s": 1.86, "quadrupole_splitting_mm_per_s": -0.6, "Vzz_1e21_V_per_m2": 7.25, "asymmetry": 0, "Vzz_axis": "along c (towards a neighbouring In)"}}}, "ground_state": {"method": "r²SCAN", "program": "dft", "energy_above_hull_meV_per_atom": 0, "magnetic_order": "none"}, "notes_on_the_results": {"notes": ["By Löwdin's projections, Sn's valence shell holds 1.47 s and 3.72 p electrons, of which the p orbital along the axis of Vzz holds 1.11 electrons, and the two across it 1.30 each on average. These counts move charge from anions to cations, so they compare only between sites with like neighbours, and to about 0.03 electron. In our tests an imbalance of under 0.2 electron followed the gradient poorly. In a few test crystals an s electron was worth about +3.6 mm/s of shift, and a p electron −0.4."]}, "run_times": {"this_property": ["r²SCAN single point with electric field gradients (5 atoms, 3,087 k-points): 11 s on 16 vCPUs (AMD EPYC).", "r²SCAN single point with electric field gradients (5 atoms, 1,600 k-points): 24 s on 4 vCPUs (AMD EPYC).", "r²SCAN single point (5 atoms, 800 k-points): 21 s on 4 vCPUs (AMD EPYC).", "Together these used 5.9 vCPU-minutes."]}}